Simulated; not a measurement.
{"formula": "Rb4Np3PuS8", "space_group": "R-3m", "property": "effective masses", "method": {"name": "r²SCAN+rVV10 without spin–orbit coupling or phonons, as the bare bands' conductivity masses, averaged over each edge's carriers at 300 K", "program": "The DFT code and BoltzTraP2 26.3.1", "known_error": "We have no test on magnets or on bands as narrow as its electrons', whose masses depend strongly on the functional, and whose real carriers often hop as small polarons."}, "notes": ["A carrier's mass is the harmonic mean over directions.", "The distance to the next band is the least at one k-point, among the states within 0.1 eV of the edge.", "The masses are averaged over magnetic domains.", "A density-of-states mass is that of one band with both spins which would hold as many carriers.", "The moments are held in their order, which a real crystal may have lost at 300 K. Another order, even of nearly the same energy, can halve or double a heavy mass.", "Values are capped at 50 mₑ. A heavier mass is only rough, and the interpolation's noise can make it far too light.", "The calculated cell is nearly 4 copies of a smaller one. That folds the bands, so the next band can be the same one, brought from another wavevector.", "In reality an actinide's 5f bands are much changed by spin–orbit coupling and by correlation, which are left out, so the figures for any edge that is made of them are only a rough guide.", "The remaining notes are on the crystal's structure and ground state.", "A partly filled 5f shell has several states in r²SCAN, and a calculation can end in one that is up to 0.1 eV per atom above the lowest, with another gap and another ranking of the magnetic orders.", "The ground state's moments on neptunium and plutonium are the spins alone, without the orbital moments that spin–orbit coupling brings. The real moments on neptunium and plutonium, and their order, may be quite different, or they may vanish.", "r²SCAN puts the filled 5f levels of neptunium and plutonium too high and the empty ones too low, so the real gap may be much wider than r²SCAN's.", "With spin–orbit coupling a gap in r²SCAN+rVV10 is usually too narrow, so it needn't be nearer the real one than the gap without.", "r²SCAN+rVV10 can choose the wrong magnetic order, or give one to a crystal that really has none."], "caution": "Some of these results are doubtful; see the notes after them.", "values": {"electron_mass_mₑ": 8.9, "electron_masses_by_direction_mₑ": {"in the ab plane": 6.0, "along c": "over 50"}, "electron_density_of_states_mass_mₑ": 7.6, "effective_density_of_conduction_states_at_300_K_per_cm3": 5.3e+20, "distance_to_the_next_conduction_band_of_its_spin_eV": 0.01, "distance_to_the_conduction_bottom_of_the_other_spin_eV": 0.45, "hole_mass_mₑ": 1.4, "hole_masses_by_direction_mₑ": {"in the ab plane": 0.98, "along c": 30}, "hole_density_of_states_mass_mₑ": 3.0, "effective_density_of_valence_states_at_300_K_per_cm3": 1.3e+20, "distance_to_the_next_valence_band_of_its_spin_eV": 0.08, "distance_to_the_valence_top_of_the_other_spin_eV": 0.19}, "structure": {"cell": {"a": 8.343, "c": 22.773}, "sites": [["Rb", "3a", 0, 0, 0], ["Rb", "9e", 0.5, 0, 0], ["Np", "9d", 0.5, 0, 0.5], ["Pu", "3b", 0, 0, 0.5], ["S", "6c", 0, 0, 0.2326], ["S", "18h", 0.1665, 0.8335, 0.1012]], "relaxed_in": "r²SCAN+rVV10", "starting_structure": "a calculated one from the Alexandria database"}, "ground_state": {"method": "r²SCAN+rVV10", "program": "dft", "energy_above_hull_meV_per_atom": 0, "magnetic_order": "ferrimagnetic"}, "notes_on_the_results": {"notes": ["Electrons: 5.95 mₑ in the ab plane and 370 along c, with a harmonic mean of 8.85. Their density-of-states mass, that of one band with both spins which would hold as many carriers as all their valleys do, is 7.61 mₑ. At the edge's own wavevector, the next band of its spin lies 0.13 eV higher. Among the states within 0.1 eV of the edge, that vertical distance falls to about 0.01 eV. The other spin's edge lies about 0.45 eV higher.", "The gap of these bands, 0.60 eV, is well under HSE06's, 1.79, so their edges may be other states than the real ones, or have other shapes."]}, "run_times": {"this_property": ["r²SCAN+rVV10 single point with band energies, 6 runs (16 atoms, 108 k-points, spin-polarised): from 9.2 min (bands at 257 k-points) to 22 min (bands at 39 k-points) on 16 vCPUs (Intel Xeon), summing to 89 min.", "BoltzTraP2, band interpolation and Boltzmann transport (16 atoms, 18 bands, 538 irreducible k-points): 7 s on 4 vCPUs (Intel Xeon).", "Together these used 24 vCPU-hours."]}}